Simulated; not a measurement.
{"formula": "Ag6ReBr12", "space_group": "R-3", "property": "Bader charges", "method": {"name": "r²SCAN+rVV10, with Bader's analysis of the density", "program": "our DFT code", "known_error": "In our tests on over 100 crystals, our DFT code's and VASP's mean charges of an element differed by 0.01 e in the median, and by about 0.3 e at most, in perchlorates, where our DFT code's match a calculation with all the electrons."}, "notes": ["A Bader charge is not an oxidation state: in a salt it's usually smaller, and in an alloy it also counts how the atoms share the space.", "Our own script averages the atoms' charges, and gives any maximum of the density on a bond between two like atoms of a non-metal or metalloid to those atoms.", "Electrons between the atoms, as in an electride, count as an atom's unless the density has a maximum there.", "The values leave out spin–orbit coupling.", "The remaining notes are on the crystal's structure and ground state.", "Without a U, r²SCAN+rVV10 can turn an insulating oxide or halide with moments into a metal.", "The magnetic orders were compared without spin–orbit coupling, which is strong on Re, and can change which is lowest.", "r²SCAN+rVV10 can give a metal moments that are too large, or that the real one lacks, and can choose the wrong order."], "caution": "The crystal's structure or ground state is in some doubt; see the notes after the results.", "values": {"mean_charges_e": {"Ag": 0.58, "Re": 1.49, "Br": -0.41}, "mean_basin_volumes_Å3": {"Ag": 20.2, "Re": 14.6, "Br": 30.8}}, "structure": {"cell": {"a": 11.925, "c": 12.329}, "sites": [["Ag", "18f", 0.0214, 0.2596, 0.6198], ["Re", "3a", 0, 0, 0], ["Br", "18f", 0.0102, 0.2035, 0.3808], ["Br", "18f", 0.0255, 0.1804, 0.8817]], "relaxed_in": "r²SCAN+rVV10", "starting_structure": "a calculated one from the Alexandria database"}, "ground_state": {"method": "r²SCAN+rVV10", "program": "our DFT code", "energy_above_hull_meV_per_atom": 25, "magnetic_order": "ferromagnetic", "kind_of_order_is_decided_in_this_method": false}, "notes_on_the_results": {"notes": ["The remaining notes are on the crystal's structure and ground state.", "The crystal's relaxation moved far from the starting structure.", "The crystal's strongest bonds, judged by their lengths, formed layers before its relaxation, and now form a three-dimensional network.", "The magnetic order is undecided, since the lowest states are too close to rank with confidence.", "The ground state's Fermi level lies about 0.4 eV below a gap of about 0.8 eV, with 2 holes between them for every 19 atoms."]}, "run_times": {"this_property": ["Our DFT code, r²SCAN+rVV10 single point with Bader charges (19 atoms, 196 k-points, spin-polarised): 67 s on 16 vCPUs (Intel Xeon)."]}}